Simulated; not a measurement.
{"formula": "InP", "space_group": "P6_3mc", "property": "electric field gradients and quadrupole couplings", "method": {"name": "r²SCAN+rVV10", "program": "dft", "known_error": "In our tests on 74 crystals, 83 quadrupole couplings of various elements lay typically 10% from the measured ones, and within 25% four times in five, though small ones can be far off."}, "notes": ["The gradients are for atoms at rest. Vzz is the tensor's principal value of largest size. A coupling is the size of eQVzz/h, for the isotope's tabulated quadrupole moment Q (Stone, IAEA, INDC(NDS)-0833, 2021).", "Spin–orbit coupling is left out, which can move the gradients at and beside In. In our tests it moved some heavy elements' by next to nothing, and Bi's in Bi₂Se₃ by over half.", "The remaining notes are on the crystal's structure and ground state.", "The gap in r²SCAN+rVV10 is typically 20 to 30% too narrow, by our tests."], "structure": {"cell": {"a": 4.154, "c": 6.821}, "sites": [["In", "2b", "1/3", "2/3", 0], ["P", "2b", "1/3", "2/3", 0.3744]], "relaxed_in": "r²SCAN+rVV10", "starting_structure": "a calculated one from the Open Quantum Materials Database"}, "values": {"sites": {"In": {"Vzz_1e21_V_per_m2": 0.3, "asymmetry": 0.0, "Vzz_axis": "along c (towards a neighbouring P)", "isotope": "115In", "quadrupole_coupling_size_MHz": 5.65, "highest_NQR_line_MHz": 0.942}, "P": {"Vzz_1e21_V_per_m2": 0.3, "asymmetry": 0.0}}}, "ground_state": {"method": "r²SCAN+rVV10", "program": "dft", "energy_above_hull_meV_per_atom": 0, "magnetic_order": "none"}, "notes_on_the_results": {"notes": ["By Löwdin's projections, In's p orbital along the axis of Vzz holds 0.56 electrons, and the two across it 0.56 each on average. These counts move charge from anions to cations, so they compare only between sites with like neighbours, and to about 0.03 electron. So small an imbalance says little about the gradient."]}, "run_times": {"this_property": ["r²SCAN+rVV10 single point with electric field gradients (4 atoms, 486 k-points): 4 s on 4 vCPUs (AMD EPYC).", "r²SCAN+rVV10 single point (4 atoms, 486 k-points): 8 s on 4 vCPUs (AMD EPYC).", "Together these used 48 vCPU-seconds."]}}